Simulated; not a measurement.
{"material": "amorphous Ga₀.₈Zr₀.₂O₁.₆ on GaN", "family": "amorphous insulators on GaN and silicon carbide", "design": {"channel": "GaN", "host": "Ga", "guest": "Zr", "share": 0.2, "nitrogen": 0}, "what": "one periodic stack of amorphous Ga₀.₈Zr₀.₂O₁.₆ and GaN(0001), with two interfaces", "formula": "Ga156Zr9H18N120O81", "method": "Quenched from the melt with the learned potential PET-MAD, and partly relaxed in r²SCAN with the channel's inner planes held. The barriers use this stack's line-up, HSE06 edges for the channel, and dielectric-dependent PBE0 edges for the vibrating glass. The channel is two mirrored halves, whose backs are capped with hydrogen and face each other across a gap.", "check_against_measurements": {"summary": "Barriers for holes were compared with 18 photoemission values from three groups, mostly of simple oxides on GaN. A change of insulator within one group's values was 0.63 eV off, against 1.03 eV for predicting no change, but among the metal oxides alone it was hardly better than predicting no change. Barriers for electrons failed the same check (1.6 eV off, no better than no change), and oxynitrides, the interface's own dipole and the other properties are unchecked.", "properties": {"barrier for holes": {"bar": "missed, with an error in a change of 0.63 eV, where 0.5 was allowed and predicting no change gives 1.03", "least_change_taken_as_resolved": "0.65 eV"}}, "failed": {"barrier for electrons": "an error in a change of 1.63 eV, against a bar of 0.50 and 1.60 for predicting no change"}}, "known_limit": "Against 12 measured cases on GaN and SiC, ten of this method's conduction edges were within about 0.8 eV, as often high as low. MgO's was about 3 eV too low, and that of an oxide of Al and Ti 1.5 eV too high. So a change in the barrier for electrons between insulators was no better than predicting none.", "caveats": ["By our own rule, a cell is partly crystallised if its cations' strongest Bragg peak is over half a perfect crystal's. Glassy ones have 0.15 to 0.4 of it, and some lie between.", "The hybrid's gaps of these glasses can miss those of real films by about 2 eV either way. Silica's is 9.9 eV against a measured 8.9 (Afanas'ev and Stesmans, 2000), and MgO's barriers on GaN are 2.3 eV for holes and 0.1 for electrons, against a measured 1.2 and 2.8 (Supardan and colleagues, 2019)."], "against_photoemission": "This very pair wasn't compared. In the check's Ga₂O₃ on GaN, the insulator's conduction edge over the channel's valence edge is 0.38 eV below one group's measured value, and the barrier for holes is within 0.1 eV of one group's measured value. This design may miss by another amount.", "quench_ps": 14.1, "partly_crystallised": false, "strongest_bragg_peak_of_the_cations": 0.262, "barriers_ev": {"electrons": 0.649, "holes": 1.322}, "r2scan_gap_at_one_k_point_ev": 1.999, "largest_force_left_ev_angstrom": 0.035, "structure_from_learned_potential": {"lattice_angstrom": [[9.567, 5.524, 0.0], [-9.567, 5.524, 0.0], [0.0, 0.0, 46.193]], "sites_fractional": [["Ga", 0.0025, 0.5027, 0.6055], ["Ga", 0.1684, 0.8375, 0.6079], ["Ga", 0.9951, 0.9992, 0.6055], ["Ga", 0.1689, 0.3413, 0.6092], ["Ga", 0.3371, 0.6751, 0.6079], ["Ga", 0.331, 0.1659, 0.6088], ["Ga", 0.4987, 0.4955, 0.6059], ["Ga", 0.6645, 0.8312, 0.6061], ["Ga", 0.4993, 0.0077, 0.6073], ["Ga", 0.671, 0.3341, 0.6074], ["Ga", 0.8345, 0.667, 0.606], ["Ga", 0.8274, 0.1628, 0.6078], ["N", 0.1685, 0.6709, 0.5931], ["N", 0.3316, 0.0034, 0.5928], ["N", 0.1651, 0.1707, 0.5947], ["N", 0.3365, 0.5058, 0.5938], ["N", 0.5027, 0.8405, 0.5939], ["N", 0.5002, 0.329, 0.594], ["N", 0.6657, 0.6647, 0.5931], ["N", 0.8296, 0.9989, 0.5927], ["N", 0.6674, 0.1687, 0.5929], ["N", 0.8343, 0.5011, 0.5928], ["N", 0.9997, 0.8336, 0.5933], ["N", 0.997, 0.3308, 0.5945], ["Ga", 0.1673, 0.6679, 0.5512], ["Ga", 0.3331, 0.0006, 0.5512], ["Ga", 0.1673, 0.168, 0.5519], ["Ga", 0.3334, 0.5009, 0.5515], ["Ga", 0.5001, 0.8345, 0.5514], ["Ga", 0.4999, 0.3317, 0.5514], ["Ga", 0.6665, 0.6664, 0.5509], ["Ga", 0.8327, 0.0001, 0.5508], ["Ga", 0.6668, 0.1668, 0.5511], ["Ga", 0.8332, 0.4998, 0.5508], ["Ga", 0.0006, 0.8332, 0.551], ["Ga", 0.9995, 0.3322, 0.5517], ["N", 0.0, 0.5, 0.5373], ["N", 0.1667, 0.8333, 0.5373], ["N", 0.0, 0.0, 0.5373], ["N", 0.1667, 0.3333, 0.5373], ["N", 0.3333, 0.6667, 0.5373], ["N", 0.3333, 0.1667, 0.5373], ["N", 0.5, 0.5, 0.5373], ["N", 0.6667, 0.8333, 0.5373], ["N", 0.5, 0.0, 0.5373], ["N", 0.6667, 0.3333, 0.5373], ["N", 0.8333, 0.6667, 0.5373], ["N", 0.8333, 0.1667, 0.5373], ["Ga", 0.0, 0.5, 0.4949], ["Ga", 0.1667, 0.8333, 0.4949], ["Ga", 0.0, 0.0, 0.4949], ["Ga", 0.1667, 0.3333, 0.4949], ["Ga", 0.3333, 0.6667, 0.4949], ["Ga", 0.3333, 0.1667, 0.4949], ["Ga", 0.5, 0.5, 0.4949], ["Ga", 0.6667, 0.8333, 0.4949], ["Ga", 0.5, 0.0, 0.4949], ["Ga", 0.6667, 0.3333, 0.4949], ["Ga", 0.8333, 0.6667, 0.4949], ["Ga", 0.8333, 0.1667, 0.4949], ["N", 0.1667, 0.6667, 0.4811], ["N", 0.3333, 1.0, 0.4811], ["N", 0.1667, 0.1667, 0.4811], ["N", 0.3333, 0.5, 0.4811], ["N", 0.5, 0.8333, 0.4811], ["N", 0.5, 0.3333, 0.4811], ["N", 0.6667, 0.6667, 0.4811], ["N", 0.8333, 1.0, 0.4811], ["N", 0.6667, 0.1667, 0.4811], ["N", 0.8333, 0.5, 0.4811], ["N", 0.0, 0.8333, 0.4811], ["N", 1.0, 0.3333, 0.4811], ["Ga", 0.1667, 0.6667, 0.4387], ["Ga", 0.3333, 1.0, 0.4387], ["Ga", 0.1667, 0.1667, 0.4387], ["Ga", 0.3333, 0.5, 0.4387], ["Ga", 0.5, 0.8333, 0.4387], ["Ga", 0.5, 0.3333, 0.4387], ["Ga", 0.6667, 0.6667, 0.4387], ["Ga", 0.8333, 1.0, 0.4387], ["Ga", 0.6667, 0.1667, 0.4387], ["Ga", 0.8333, 0.5, 0.4387], ["Ga", 0.0, 0.8333, 0.4387], ["Ga", 1.0, 0.3333, 0.4387], ["N", 0.0, 0.5, 0.4249], ["N", 0.1667, 0.8333, 0.4249], ["N", 0.0, 0.0, 0.4249], ["N", 0.1667, 0.3333, 0.4249], ["N", 0.3333, 0.6667, 0.4249], ["N", 0.3333, 0.1667, 0.4249], ["N", 0.5, 0.5, 0.4249], ["N", 0.6667, 0.8333, 0.4249], ["N", 0.5, 0.0, 0.4249], ["N", 0.6667, 0.3333, 0.4249], ["N", 0.8333, 0.6667, 0.4249], ["N", 0.8333, 0.1667, 0.4249], ["Ga", 0.0, 0.5, 0.3825], ["Ga", 0.1667, 0.8333, 0.3825], ["Ga", 0.0, 0.0, 0.3825], ["Ga", 0.1667, 0.3333, 0.3825], ["Ga", 0.3333, 0.6667, 0.3825], ["Ga", 0.3333, 0.1667, 0.3825], ["Ga", 0.5, 0.5, 0.3825], ["Ga", 0.6667, 0.8333, 0.3825], ["Ga", 0.5, 0.0, 0.3825], ["Ga", 0.6667, 0.3333, 0.3825], ["Ga", 0.8333, 0.6667, 0.3825], ["Ga", 0.8333, 0.1667, 0.3825], ["N", 0.1667, 0.6667, 0.3686], ["N", 0.3333, 1.0, 0.3686], ["N", 0.1667, 0.1667, 0.3686], ["N", 0.3333, 0.5, 0.3686], ["N", 0.5, 0.8333, 0.3686], ["N", 0.5, 0.3333, 0.3686], ["N", 0.6667, 0.6667, 0.3686], ["N", 0.8333, 1.0, 0.3686], ["N", 0.6667, 0.1667, 0.3686], ["N", 0.8333, 0.5, 0.3686], ["N", 0.0, 0.8333, 0.3686], ["N", 1.0, 0.3333, 0.3686], ["H", 0.3333, 1.0, 0.3466], ["H", 0.1667, 0.1667, 0.3466], ["H", 0.3333, 0.5, 0.3466], ["H", 0.5, 0.8333, 0.3466], ["H", 0.6667, 0.6667, 0.3466], ["H", 0.6667, 0.1667, 0.3466], ["H", 0.8333, 0.5, 0.3466], ["H", 0.0, 0.8333, 0.3466], ["H", 1.0, 0.3333, 0.3466], ["Ga", 0.9981, 0.4977, 0.9983], ["Ga", 0.166, 0.8296, 0.9997], ["Ga", 0.0008, 0.9935, 0.9987], ["Ga", 0.1617, 0.3296, 0.0011], ["Ga", 0.3315, 0.6643, 0.9995], ["Ga", 0.3344, 0.164, 0.0013], ["Ga", 0.4941, 0.4973, 0.0005], ["Ga", 0.6668, 0.8306, 0.0003], ["Ga", 0.4967, 0.9946, 0.9994], ["Ga", 0.6627, 0.3268, 0.0007], ["Ga", 0.8282, 0.6615, 0.0015], ["Ga", 0.8299, 0.1619, 0.9992], ["N", 0.1642, 0.6622, 0.0133], ["N", 0.3317, 0.9965, 0.0143], ["N", 0.1649, 0.1625, 0.0134], ["N", 0.3278, 0.4971, 0.0142], ["N", 0.4997, 0.8311, 0.0137], ["N", 0.4986, 0.3331, 0.0145], ["N", 0.6615, 0.6621, 0.0147], ["N", 0.8351, 0.9967, 0.0132], ["N", 0.6622, 0.1605, 0.0138], ["N", 0.8312, 0.4943, 0.0134], ["N", 0.9984, 0.8271, 0.0141], ["N", 0.9965, 0.3318, 0.0138], ["Ga", 0.1663, 0.6658, 0.0557], ["Ga", 0.3334, 0.9993, 0.0562], ["Ga", 0.1661, 0.1657, 0.056], ["Ga", 0.3328, 0.5, 0.0562], ["Ga", 0.5003, 0.8333, 0.0559], ["Ga", 0.5001, 0.3337, 0.0564], ["Ga", 0.6659, 0.6662, 0.0565], ["Ga", 0.8339, 0.9998, 0.0556], ["Ga", 0.6661, 0.1656, 0.0559], ["Ga", 0.8337, 0.4992, 0.0559], ["Ga", 0.0003, 0.833, 0.056], ["Ga", 0.9994, 0.3336, 0.0559], ["N", 0.0, 0.5, 0.0701], ["N", 0.1667, 0.8333, 0.0701], ["N", 0.0, 0.0, 0.0701], ["N", 0.1667, 0.3333, 0.0701], ["N", 0.3333, 0.6667, 0.0701], ["N", 0.3333, 0.1667, 0.0701], ["N", 0.5, 0.5, 0.0701], ["N", 0.6667, 0.8333, 0.0701], ["N", 0.5, 0.0, 0.0701], ["N", 0.6667, 0.3333, 0.0701], ["N", 0.8333, 0.6667, 0.0701], ["N", 0.8333, 0.1667, 0.0701], ["Ga", 0.0, 0.5, 0.1124], ["Ga", 0.1667, 0.8333, 0.1124], ["Ga", 0.0, 0.0, 0.1124], ["Ga", 0.1667, 0.3333, 0.1124], ["Ga", 0.3333, 0.6667, 0.1124], ["Ga", 0.3333, 0.1667, 0.1124], ["Ga", 0.5, 0.5, 0.1124], ["Ga", 0.6667, 0.8333, 0.1124], ["Ga", 0.5, 0.0, 0.1124], ["Ga", 0.6667, 0.3333, 0.1124], ["Ga", 0.8333, 0.6667, 0.1124], ["Ga", 0.8333, 0.1667, 0.1124], ["N", 0.1667, 0.6667, 0.1263], ["N", 0.3333, 1.0, 0.1263], ["N", 0.1667, 0.1667, 0.1263], ["N", 0.3333, 0.5, 0.1263], ["N", 0.5, 0.8333, 0.1263], ["N", 0.5, 0.3333, 0.1263], ["N", 0.6667, 0.6667, 0.1263], ["N", 0.8333, 1.0, 0.1263], ["N", 0.6667, 0.1667, 0.1263], ["N", 0.8333, 0.5, 0.1263], ["N", 0.0, 0.8333, 0.1263], ["N", 1.0, 0.3333, 0.1263], ["Ga", 0.1667, 0.6667, 0.1687], ["Ga", 0.3333, 1.0, 0.1687], ["Ga", 0.1667, 0.1667, 0.1687], ["Ga", 0.3333, 0.5, 0.1687], ["Ga", 0.5, 0.8333, 0.1687], ["Ga", 0.5, 0.3333, 0.1687], ["Ga", 0.6667, 0.6667, 0.1687], ["Ga", 0.8333, 1.0, 0.1687], ["Ga", 0.6667, 0.1667, 0.1687], ["Ga", 0.8333, 0.5, 0.1687], ["Ga", 0.0, 0.8333, 0.1687], ["Ga", 1.0, 0.3333, 0.1687], ["N", 0.0, 0.5, 0.1825], ["N", 0.1667, 0.8333, 0.1825], ["N", 0.0, 0.0, 0.1825], ["N", 0.1667, 0.3333, 0.1825], ["N", 0.3333, 0.6667, 0.1825], ["N", 0.3333, 0.1667, 0.1825], ["N", 0.5, 0.5, 0.1825], ["N", 0.6667, 0.8333, 0.1825], ["N", 0.5, 0.0, 0.1825], ["N", 0.6667, 0.3333, 0.1825], ["N", 0.8333, 0.6667, 0.1825], ["N", 0.8333, 0.1667, 0.1825], ["Ga", 0.0, 0.5, 0.2249], ["Ga", 0.1667, 0.8333, 0.2249], ["Ga", 0.0, 0.0, 0.2249], ["Ga", 0.1667, 0.3333, 0.2249], ["Ga", 0.3333, 0.6667, 0.2249], ["Ga", 0.3333, 0.1667, 0.2249], ["Ga", 0.5, 0.5, 0.2249], ["Ga", 0.6667, 0.8333, 0.2249], ["Ga", 0.5, 0.0, 0.2249], ["Ga", 0.6667, 0.3333, 0.2249], ["Ga", 0.8333, 0.6667, 0.2249], ["Ga", 0.8333, 0.1667, 0.2249], ["N", 0.1667, 0.6667, 0.2388], ["N", 0.3333, 1.0, 0.2388], ["N", 0.1667, 0.1667, 0.2388], ["N", 0.3333, 0.5, 0.2388], ["N", 0.5, 0.8333, 0.2388], ["N", 0.5, 0.3333, 0.2388], ["N", 0.6667, 0.6667, 0.2388], ["N", 0.8333, 1.0, 0.2388], ["N", 0.6667, 0.1667, 0.2388], ["N", 0.8333, 0.5, 0.2388], ["N", 0.0, 0.8333, 0.2388], ["N", 1.0, 0.3333, 0.2388], ["H", 0.3333, 1.0, 0.2608], ["H", 0.1667, 0.1667, 0.2608], ["H", 0.3333, 0.5, 0.2608], ["H", 0.5, 0.8333, 0.2608], ["H", 0.6667, 0.6667, 0.2608], ["H", 0.6667, 0.1667, 0.2608], ["H", 0.8333, 0.5, 0.2608], ["H", 0.0, 0.8333, 0.2608], ["H", 1.0, 0.3333, 0.2608], ["Ga", 0.4983, 0.1537, 0.9417], ["Ga", 0.1402, 0.9851, 0.8261], ["O", 0.6783, 0.5435, 0.8643], ["O", 0.6593, 0.6264, 0.7009], ["O", 0.262, 0.8747, 0.9082], ["O", 0.9804, 0.8309, 0.698], ["O", 0.4935, 0.6306, 0.8575], ["O", 0.3593, 0.269, 0.8637], ["O", 0.4815, 0.9932, 0.9588], ["O", 0.7176, 0.8742, 0.8584], ["Ga", 0.1523, 0.4518, 0.8861], ["Ga", 0.3348, 0.1011, 0.8849], ["O", 0.4397, 0.7271, 0.8033], ["Ga", 0.9926, 0.6011, 0.9256], ["O", 0.7996, 0.1921, 0.7933], ["O", 0.7773, 0.2252, 0.7], ["Ga", 0.507, 0.6707, 0.9413], ["O", 0.3554, 0.6837, 0.9597], ["O", 0.7127, 0.3373, 0.6471], ["O", 0.3074, 0.4454, 0.9045], ["O", 0.1177, 0.4475, 0.6972], ["Ga", 0.6836, 0.7056, 0.8454], ["O", 0.1273, 0.5992, 0.9021], ["O", 0.7924, 0.7664, 0.7553], ["O", 0.0931, 0.1498, 0.6898], ["O", 0.4864, 0.0502, 0.6456], ["O", 0.7174, 0.3102, 0.7574], ["Ga", 0.5788, 0.2968, 0.7331], ["O", 0.4836, 0.3586, 0.916], ["O", 0.817, 0.4813, 0.9118], ["O", 0.0003, 0.4879, 0.9573], ["Ga", 0.4802, 0.5311, 0.7249], ["O", 0.0113, 0.5298, 0.6455], ["O", 0.2299, 0.1552, 0.747], ["O", 0.7802, 0.1466, 0.8612], ["O", 0.4604, 0.1231, 0.7523], ["O", 0.2438, 0.8053, 0.8143], ["Ga", 0.4435, 0.7595, 0.764], ["O", 0.2119, 0.7304, 0.6909], ["O", 0.4649, 0.4919, 0.9604], ["Zr", 0.3344, 0.3002, 0.7744], ["Ga", 0.5417, 0.8091, 0.876], ["O", 0.9925, 0.3935, 0.7471], ["O", 0.207, 0.1017, 0.9132], ["O", 0.6363, 0.6436, 0.9157], ["O", 0.5801, 0.9466, 0.755], ["Ga", 0.8247, 0.5511, 0.8438], ["O", 0.9173, 0.5434, 0.7014], ["O", 0.0074, 0.9581, 0.9595], ["Ga", 0.1415, 0.7588, 0.7808], ["O", 0.9649, 0.9793, 0.6452], ["O", 0.5248, 0.4842, 0.6459], ["O", 0.8184, 0.6432, 0.647], ["Ga", 0.605, 0.9019, 0.7167], ["O", 0.8013, 0.6428, 0.9621], ["O", 0.0467, 0.0667, 0.8442], ["Zr", 0.8354, 0.8316, 0.9336], ["O", 0.8315, 0.1695, 0.9605], ["Ga", 0.8783, 0.7367, 0.7846], ["Ga", 0.3549, 0.8287, 0.937], ["Ga", 0.2161, 0.2534, 0.8382], ["O", 0.1473, 0.3163, 0.9604], ["O", 0.1867, 0.8849, 0.6464], ["Ga", 0.4498, 0.3274, 0.6713], ["O", 0.6718, 0.8128, 0.9605], ["O", 0.2545, 0.6918, 0.7574], ["O", 0.31, 0.1886, 0.6489], ["Ga", 0.178, 0.5773, 0.6658], ["Zr", 0.9318, 0.1176, 0.874], ["O", 0.264, 0.1597, 0.8082], ["Ga", 0.85, 0.5068, 0.663], ["Zr", 0.8986, 0.4041, 0.7855], ["O", 0.8787, 0.9803, 0.9064], ["O", 0.4291, 0.8671, 0.8595], ["O", 0.95, 0.6111, 0.7784], ["O", 0.78, 0.1118, 0.647], ["O", 0.6732, 0.8094, 0.6467], ["Ga", 0.9315, 0.3798, 0.7101], ["Ga", 0.7216, 0.1887, 0.8297], ["O", 0.2857, 0.0061, 0.697], ["Ga", 0.0707, 0.7334, 0.7105], ["Ga", 0.3498, 0.8957, 0.6706], ["Ga", 0.1759, 0.4997, 0.7572], ["O", 0.5579, 0.281, 0.6937], ["O", 0.0079, 0.2923, 0.9062], ["Ga", 0.9799, 0.3125, 0.9443], ["O", 0.4785, 0.7823, 0.9133], ["O", 0.4932, 0.1335, 0.9031], ["Ga", 0.4305, 0.8831, 0.8207], ["O", 0.5477, 0.0672, 0.8106], ["O", 0.1455, 0.8413, 0.7443], ["Zr", 0.1328, 0.0097, 0.6728], ["O", 0.3348, 0.7144, 0.6466], ["O", 0.1867, 0.4034, 0.647], ["O", 0.6368, 0.3137, 0.9606], ["O", 0.3484, 0.1724, 0.961], ["Ga", 0.184, 0.3329, 0.6837], ["O", 0.9797, 0.7676, 0.9186], ["O", 0.5043, 0.7112, 0.7307], ["O", 0.1114, 0.4808, 0.7962], ["Ga", 0.2759, 0.5537, 0.8198], ["Ga", 0.8153, 0.7884, 0.7174], ["Zr", 0.4785, 0.4631, 0.8805], ["Ga", 0.6622, 0.6489, 0.6617], ["Ga", 0.8155, 0.9822, 0.6635], ["O", 0.52, 0.4147, 0.7491], ["Ga", 0.1419, 0.9254, 0.933], ["O", 0.7914, 0.3878, 0.8254], ["O", 0.7716, 0.6616, 0.8171], ["O", 0.3714, 0.4078, 0.6951], ["Zr", 0.6768, 0.4863, 0.935], ["Zr", 0.1948, 0.7559, 0.868], ["O", 0.5293, 0.9659, 0.6909], ["Ga", 0.6199, 0.1181, 0.7718], ["O", 0.7736, 0.9248, 0.7021], ["O", 0.1873, 0.8261, 0.9601], ["O", 0.3103, 0.4545, 0.7522], ["O", 0.234, 0.9654, 0.8572], ["Ga", 0.2801, 0.0268, 0.7367], ["O", 0.0557, 0.8697, 0.7959], ["O", 0.1063, 0.3106, 0.8575], ["O", 0.3118, 0.4101, 0.8121], ["Ga", 0.6464, 0.1574, 0.6706], ["O", 0.0011, 0.6708, 0.8537], ["O", 0.2266, 0.5899, 0.8547], ["Zr", 0.2905, 0.2961, 0.9358]]}, "structure_after_r2scan": {"lattice_angstrom": [[9.567, 5.524, 0.0], [-9.567, 5.524, 0.0], [0.0, 0.0, 46.193]], "sites_fractional": [["Ga", 0.0038, 0.5036, 0.6058], ["Ga", 0.1697, 0.8387, 0.608], ["Ga", 0.9963, 0.0001, 0.6057], ["Ga", 0.1701, 0.342, 0.6093], ["Ga", 0.338, 0.6756, 0.608], ["Ga", 0.3324, 0.1671, 0.6089], ["Ga", 0.5, 0.4967, 0.606], ["Ga", 0.6654, 0.8319, 0.6062], ["Ga", 0.5002, 0.0083, 0.6074], ["Ga", 0.6723, 0.335, 0.6075], ["Ga", 0.8355, 0.6676, 0.6063], ["Ga", 0.8284, 0.1635, 0.6078], ["N", 0.1696, 0.6718, 0.5932], ["N", 0.333, 0.0044, 0.5928], ["N", 0.1662, 0.1713, 0.5948], ["N", 0.3378, 0.5066, 0.5938], ["N", 0.5038, 0.8412, 0.594], ["N", 0.5016, 0.3303, 0.5941], ["N", 0.6669, 0.6656, 0.5932], ["N", 0.8305, 0.9995, 0.5927], ["N", 0.6684, 0.1696, 0.5929], ["N", 0.8357, 0.5022, 0.5929], ["N", 0.0006, 0.8344, 0.5935], ["N", 0.9981, 0.3319, 0.5946], ["Ga", 0.1675, 0.6681, 0.5512], ["Ga", 0.3333, 0.0008, 0.5512], ["Ga", 0.1673, 0.168, 0.5519], ["Ga", 0.3336, 0.5011, 0.5515], ["Ga", 0.5002, 0.8346, 0.5515], ["Ga", 0.5, 0.3319, 0.5515], ["Ga", 0.6668, 0.6665, 0.5509], ["Ga", 0.8328, 0.0002, 0.5508], ["Ga", 0.6668, 0.1668, 0.5511], ["Ga", 0.8334, 0.5, 0.5509], ["Ga", 0.0006, 0.8333, 0.5512], ["Ga", 0.9997, 0.3325, 0.5518], ["N", 0.0, 0.5, 0.5373], ["N", 0.1667, 0.8333, 0.5373], ["N", 0.0, 0.0, 0.5373], ["N", 0.1667, 0.3333, 0.5373], ["N", 0.3333, 0.6667, 0.5373], ["N", 0.3333, 0.1667, 0.5373], ["N", 0.5, 0.5, 0.5373], ["N", 0.6667, 0.8333, 0.5373], ["N", 0.5, 0.0, 0.5373], ["N", 0.6667, 0.3333, 0.5373], ["N", 0.8333, 0.6667, 0.5373], ["N", 0.8333, 0.1667, 0.5373], ["Ga", 0.0, 0.5, 0.4949], ["Ga", 0.1667, 0.8333, 0.4949], ["Ga", 0.0, 0.0, 0.4949], ["Ga", 0.1667, 0.3333, 0.4949], ["Ga", 0.3333, 0.6667, 0.4949], ["Ga", 0.3333, 0.1667, 0.4949], ["Ga", 0.5, 0.5, 0.4949], ["Ga", 0.6667, 0.8333, 0.4949], ["Ga", 0.5, 0.0, 0.4949], ["Ga", 0.6667, 0.3333, 0.4949], ["Ga", 0.8333, 0.6667, 0.4949], ["Ga", 0.8333, 0.1667, 0.4949], ["N", 0.1667, 0.6667, 0.4811], ["N", 0.3333, 1.0, 0.4811], ["N", 0.1667, 0.1667, 0.4811], ["N", 0.3333, 0.5, 0.4811], ["N", 0.5, 0.8333, 0.4811], ["N", 0.5, 0.3333, 0.4811], ["N", 0.6667, 0.6667, 0.4811], ["N", 0.8333, 1.0, 0.4811], ["N", 0.6667, 0.1667, 0.4811], ["N", 0.8333, 0.5, 0.4811], ["N", 0.0, 0.8333, 0.4811], ["N", 1.0, 0.3333, 0.4811], ["Ga", 0.1667, 0.6667, 0.4387], ["Ga", 0.3333, 1.0, 0.4387], ["Ga", 0.1667, 0.1667, 0.4387], ["Ga", 0.3333, 0.5, 0.4387], ["Ga", 0.5, 0.8333, 0.4387], ["Ga", 0.5, 0.3333, 0.4387], ["Ga", 0.6667, 0.6667, 0.4387], ["Ga", 0.8333, 1.0, 0.4387], ["Ga", 0.6667, 0.1667, 0.4387], ["Ga", 0.8333, 0.5, 0.4387], ["Ga", 0.0, 0.8333, 0.4387], ["Ga", 1.0, 0.3333, 0.4387], ["N", 0.0, 0.5, 0.4249], ["N", 0.1667, 0.8333, 0.4249], ["N", 0.0, 0.0, 0.4249], ["N", 0.1667, 0.3333, 0.4249], ["N", 0.3333, 0.6667, 0.4249], ["N", 0.3333, 0.1667, 0.4249], ["N", 0.5, 0.5, 0.4249], ["N", 0.6667, 0.8333, 0.4249], ["N", 0.5, 0.0, 0.4249], ["N", 0.6667, 0.3333, 0.4249], ["N", 0.8333, 0.6667, 0.4249], ["N", 0.8333, 0.1667, 0.4249], ["Ga", 0.0, 0.5, 0.3825], ["Ga", 0.1667, 0.8333, 0.3825], ["Ga", 0.0, 0.0, 0.3825], ["Ga", 0.1667, 0.3333, 0.3825], ["Ga", 0.3333, 0.6667, 0.3825], ["Ga", 0.3333, 0.1667, 0.3825], ["Ga", 0.5, 0.5, 0.3825], ["Ga", 0.6667, 0.8333, 0.3825], ["Ga", 0.5, 0.0, 0.3825], ["Ga", 0.6667, 0.3333, 0.3825], ["Ga", 0.8333, 0.6667, 0.3825], ["Ga", 0.8333, 0.1667, 0.3825], ["N", 0.1667, 0.6667, 0.3686], ["N", 0.3333, 1.0, 0.3686], ["N", 0.1667, 0.1667, 0.3686], ["N", 0.3333, 0.5, 0.3686], ["N", 0.5, 0.8333, 0.3686], ["N", 0.5, 0.3333, 0.3686], ["N", 0.6667, 0.6667, 0.3686], ["N", 0.8333, 1.0, 0.3686], ["N", 0.6667, 0.1667, 0.3686], ["N", 0.8333, 0.5, 0.3686], ["N", 0.0, 0.8333, 0.3686], ["N", 1.0, 0.3333, 0.3686], ["H", 0.3333, 1.0, 0.3466], ["H", 0.1667, 0.1667, 0.3466], ["H", 0.3333, 0.5, 0.3466], ["H", 0.5, 0.8333, 0.3466], ["H", 0.6667, 0.6667, 0.3466], ["H", 0.6667, 0.1667, 0.3466], ["H", 0.8333, 0.5, 0.3466], ["H", 0.0, 0.8333, 0.3466], ["H", 1.0, 0.3333, 0.3466], ["Ga", 0.9998, 0.499, 0.9983], ["Ga", 0.1676, 0.8315, 0.9999], ["Ga", 0.0021, 0.9948, 0.9989], ["Ga", 0.1634, 0.331, 0.0012], ["Ga", 0.3331, 0.6659, 0.9996], ["Ga", 0.3358, 0.1659, 0.0013], ["Ga", 0.4957, 0.4987, 0.0004], ["Ga", 0.6683, 0.8322, 0.0005], ["Ga", 0.4982, 0.9964, 0.9995], ["Ga", 0.6644, 0.3287, 0.0007], ["Ga", 0.8294, 0.6627, 0.0015], ["Ga", 0.8317, 0.1637, 0.9995], ["N", 0.1659, 0.6638, 0.0133], ["N", 0.3334, 0.9985, 0.0143], ["N", 0.1663, 0.1638, 0.0134], ["N", 0.3296, 0.4987, 0.0141], ["N", 0.5012, 0.8329, 0.0137], ["N", 0.5005, 0.3348, 0.0145], ["N", 0.6628, 0.6634, 0.0147], ["N", 0.8365, 0.9982, 0.0133], ["N", 0.6638, 0.1623, 0.0138], ["N", 0.8329, 0.4957, 0.0134], ["N", 0.9996, 0.8282, 0.0141], ["N", 0.9984, 0.3334, 0.0138], ["Ga", 0.1663, 0.666, 0.0557], ["Ga", 0.3335, 0.9996, 0.0562], ["Ga", 0.1663, 0.1659, 0.056], ["Ga", 0.3329, 0.5002, 0.0562], ["Ga", 0.5003, 0.8336, 0.0559], ["Ga", 0.5003, 0.3341, 0.0564], ["Ga", 0.6659, 0.6662, 0.0564], ["Ga", 0.8341, 0.9999, 0.0557], ["Ga", 0.6661, 0.1657, 0.0559], ["Ga", 0.8337, 0.4993, 0.0559], ["Ga", 0.0003, 0.833, 0.0561], ["Ga", 0.9996, 0.3338, 0.0559], ["N", 0.0, 0.5, 0.0701], ["N", 0.1667, 0.8333, 0.0701], ["N", 0.0, 0.0, 0.0701], ["N", 0.1667, 0.3333, 0.0701], ["N", 0.3333, 0.6667, 0.0701], ["N", 0.3333, 0.1667, 0.0701], ["N", 0.5, 0.5, 0.0701], ["N", 0.6667, 0.8333, 0.0701], ["N", 0.5, 0.0, 0.0701], ["N", 0.6667, 0.3333, 0.0701], ["N", 0.8333, 0.6667, 0.0701], ["N", 0.8333, 0.1667, 0.0701], ["Ga", 0.0, 0.5, 0.1124], ["Ga", 0.1667, 0.8333, 0.1124], ["Ga", 0.0, 0.0, 0.1124], ["Ga", 0.1667, 0.3333, 0.1124], ["Ga", 0.3333, 0.6667, 0.1124], ["Ga", 0.3333, 0.1667, 0.1124], ["Ga", 0.5, 0.5, 0.1124], ["Ga", 0.6667, 0.8333, 0.1124], ["Ga", 0.5, 0.0, 0.1124], ["Ga", 0.6667, 0.3333, 0.1124], ["Ga", 0.8333, 0.6667, 0.1124], ["Ga", 0.8333, 0.1667, 0.1124], ["N", 0.1667, 0.6667, 0.1263], ["N", 0.3333, 1.0, 0.1263], ["N", 0.1667, 0.1667, 0.1263], ["N", 0.3333, 0.5, 0.1263], ["N", 0.5, 0.8333, 0.1263], ["N", 0.5, 0.3333, 0.1263], ["N", 0.6667, 0.6667, 0.1263], ["N", 0.8333, 1.0, 0.1263], ["N", 0.6667, 0.1667, 0.1263], ["N", 0.8333, 0.5, 0.1263], ["N", 0.0, 0.8333, 0.1263], ["N", 1.0, 0.3333, 0.1263], ["Ga", 0.1667, 0.6667, 0.1687], ["Ga", 0.3333, 1.0, 0.1687], ["Ga", 0.1667, 0.1667, 0.1687], ["Ga", 0.3333, 0.5, 0.1687], ["Ga", 0.5, 0.8333, 0.1687], ["Ga", 0.5, 0.3333, 0.1687], ["Ga", 0.6667, 0.6667, 0.1687], ["Ga", 0.8333, 1.0, 0.1687], ["Ga", 0.6667, 0.1667, 0.1687], ["Ga", 0.8333, 0.5, 0.1687], ["Ga", 0.0, 0.8333, 0.1687], ["Ga", 1.0, 0.3333, 0.1687], ["N", 0.0, 0.5, 0.1825], ["N", 0.1667, 0.8333, 0.1825], ["N", 0.0, 0.0, 0.1825], ["N", 0.1667, 0.3333, 0.1825], ["N", 0.3333, 0.6667, 0.1825], ["N", 0.3333, 0.1667, 0.1825], ["N", 0.5, 0.5, 0.1825], ["N", 0.6667, 0.8333, 0.1825], ["N", 0.5, 0.0, 0.1825], ["N", 0.6667, 0.3333, 0.1825], ["N", 0.8333, 0.6667, 0.1825], ["N", 0.8333, 0.1667, 0.1825], ["Ga", 0.0, 0.5, 0.2249], ["Ga", 0.1667, 0.8333, 0.2249], ["Ga", 0.0, 0.0, 0.2249], ["Ga", 0.1667, 0.3333, 0.2249], ["Ga", 0.3333, 0.6667, 0.2249], ["Ga", 0.3333, 0.1667, 0.2249], ["Ga", 0.5, 0.5, 0.2249], ["Ga", 0.6667, 0.8333, 0.2249], ["Ga", 0.5, 0.0, 0.2249], ["Ga", 0.6667, 0.3333, 0.2249], ["Ga", 0.8333, 0.6667, 0.2249], ["Ga", 0.8333, 0.1667, 0.2249], ["N", 0.1667, 0.6667, 0.2388], ["N", 0.3333, 1.0, 0.2388], ["N", 0.1667, 0.1667, 0.2388], ["N", 0.3333, 0.5, 0.2388], ["N", 0.5, 0.8333, 0.2388], ["N", 0.5, 0.3333, 0.2388], ["N", 0.6667, 0.6667, 0.2388], ["N", 0.8333, 1.0, 0.2388], ["N", 0.6667, 0.1667, 0.2388], ["N", 0.8333, 0.5, 0.2388], ["N", 0.0, 0.8333, 0.2388], ["N", 1.0, 0.3333, 0.2388], ["H", 0.3333, 1.0, 0.2608], ["H", 0.1667, 0.1667, 0.2608], ["H", 0.3333, 0.5, 0.2608], ["H", 0.5, 0.8333, 0.2608], ["H", 0.6667, 0.6667, 0.2608], ["H", 0.6667, 0.1667, 0.2608], ["H", 0.8333, 0.5, 0.2608], ["H", 0.0, 0.8333, 0.2608], ["H", 1.0, 0.3333, 0.2608], ["Ga", 0.4998, 0.1566, 0.9417], ["Ga", 0.1436, 0.9856, 0.8262], ["O", 0.6814, 0.5449, 0.8645], ["O", 0.6625, 0.6299, 0.7011], ["O", 0.264, 0.8743, 0.9082], ["O", 0.983, 0.8352, 0.6981], ["O", 0.4987, 0.6354, 0.8575], ["O", 0.3618, 0.2712, 0.8636], ["O", 0.4837, 0.9965, 0.9589], ["O", 0.724, 0.8784, 0.8594], ["Ga", 0.1536, 0.452, 0.8856], ["Ga", 0.3371, 0.1041, 0.8848], ["O", 0.4403, 0.7301, 0.8032], ["Ga", 0.9947, 0.6014, 0.9252], ["O", 0.8027, 0.1958, 0.7933], ["O", 0.7811, 0.2289, 0.6998], ["Ga", 0.5105, 0.6736, 0.9412], ["O", 0.3594, 0.687, 0.9599], ["O", 0.7153, 0.3391, 0.6471], ["O", 0.31, 0.4476, 0.9041], ["O", 0.1215, 0.4515, 0.6971], ["Ga", 0.6892, 0.7092, 0.8462], ["O", 0.1297, 0.5997, 0.9019], ["O", 0.7945, 0.769, 0.7553], ["O", 0.0976, 0.1538, 0.6902], ["O", 0.4884, 0.0523, 0.6456], ["O", 0.7203, 0.313, 0.7571], ["Ga", 0.5818, 0.3004, 0.733], ["O", 0.4867, 0.3617, 0.9156], ["O", 0.8194, 0.4829, 0.9115], ["O", 0.0025, 0.489, 0.9572], ["Ga", 0.4823, 0.5342, 0.7251], ["O", 0.0135, 0.5322, 0.6457], ["O", 0.2295, 0.1577, 0.7473], ["O", 0.7833, 0.1492, 0.861], ["O", 0.4615, 0.1281, 0.7527], ["O", 0.2466, 0.8123, 0.8137], ["Ga", 0.4445, 0.7627, 0.7639], ["O", 0.2141, 0.7348, 0.6908], ["O", 0.4683, 0.4942, 0.9602], ["Zr", 0.3373, 0.3022, 0.7745], ["Ga", 0.5454, 0.8127, 0.876], ["O", 0.9955, 0.3948, 0.747], ["O", 0.21, 0.1036, 0.9134], ["O", 0.6397, 0.6464, 0.9156], ["O", 0.5815, 0.9505, 0.7549], ["Ga", 0.8288, 0.5541, 0.8442], ["O", 0.9205, 0.5464, 0.7015], ["O", 0.0087, 0.9593, 0.9597], ["Ga", 0.1429, 0.7623, 0.7806], ["O", 0.9675, 0.9841, 0.6455], ["O", 0.5273, 0.4864, 0.6459], ["O", 0.8203, 0.6446, 0.6472], ["Ga", 0.6071, 0.9049, 0.7168], ["O", 0.8017, 0.6429, 0.9622], ["O", 0.0499, 0.0665, 0.8447], ["Zr", 0.8383, 0.8341, 0.9338], ["O", 0.8364, 0.1712, 0.9607], ["Ga", 0.88, 0.7393, 0.7847], ["Ga", 0.3588, 0.8314, 0.937], ["Ga", 0.2175, 0.2536, 0.838], ["O", 0.1516, 0.3189, 0.9605], ["O", 0.1886, 0.8881, 0.6464], ["Ga", 0.4521, 0.33, 0.6714], ["O", 0.6747, 0.8145, 0.9607], ["O", 0.2554, 0.6935, 0.7575], ["O", 0.3122, 0.1912, 0.6489], ["Ga", 0.1807, 0.5818, 0.666], ["Zr", 0.9327, 0.116, 0.8738], ["O", 0.2667, 0.1609, 0.8081], ["Ga", 0.852, 0.5082, 0.6632], ["Zr", 0.902, 0.4075, 0.7855], ["O", 0.8856, 0.9848, 0.907], ["O", 0.4324, 0.8697, 0.8593], ["O", 0.9513, 0.6137, 0.7783], ["O", 0.7806, 0.1131, 0.6469], ["O", 0.6758, 0.8106, 0.6468], ["Ga", 0.935, 0.383, 0.7102], ["Ga", 0.7248, 0.1923, 0.8297], ["O", 0.2878, 0.01, 0.6972], ["Ga", 0.0725, 0.7372, 0.7103], ["Ga", 0.3524, 0.9016, 0.671], ["Ga", 0.1787, 0.5018, 0.7573], ["O", 0.5601, 0.2841, 0.6937], ["O", 0.0114, 0.2929, 0.9063], ["Ga", 0.9835, 0.3137, 0.9442], ["O", 0.4828, 0.7864, 0.9133], ["O", 0.4946, 0.1356, 0.9032], ["Ga", 0.4323, 0.8868, 0.8206], ["O", 0.5506, 0.071, 0.8105], ["O", 0.148, 0.8446, 0.7441], ["Zr", 0.1356, 0.014, 0.6728], ["O", 0.3373, 0.7158, 0.6467], ["O", 0.1884, 0.4045, 0.6469], ["O", 0.6392, 0.317, 0.9605], ["O", 0.3512, 0.177, 0.9611], ["Ga", 0.1875, 0.3366, 0.6836], ["O", 0.9817, 0.7687, 0.919], ["O", 0.506, 0.7146, 0.7306], ["O", 0.1135, 0.4827, 0.7963], ["Ga", 0.2794, 0.5561, 0.8196], ["Ga", 0.818, 0.7924, 0.7176], ["Zr", 0.4805, 0.4653, 0.8802], ["Ga", 0.6645, 0.6505, 0.6619], ["Ga", 0.8159, 0.9837, 0.6635], ["O", 0.5228, 0.4178, 0.7489], ["Ga", 0.1444, 0.9267, 0.933], ["O", 0.7949, 0.3913, 0.8253], ["O", 0.7765, 0.666, 0.8176], ["O", 0.3742, 0.4109, 0.6952], ["Zr", 0.6794, 0.4883, 0.9348], ["Zr", 0.1988, 0.7579, 0.8683], ["O", 0.5315, 0.9701, 0.6912], ["Ga", 0.6227, 0.1223, 0.7718], ["O", 0.776, 0.9284, 0.7022], ["O", 0.1912, 0.8308, 0.9604], ["O", 0.3146, 0.4585, 0.7524], ["O", 0.2378, 0.967, 0.8574], ["Ga", 0.2814, 0.0309, 0.7368], ["O", 0.0568, 0.8723, 0.7958], ["O", 0.1078, 0.3103, 0.8574], ["O", 0.3147, 0.4122, 0.8121], ["Ga", 0.6491, 0.1602, 0.6706], ["O", 0.0051, 0.6745, 0.854], ["O", 0.2293, 0.5919, 0.8544], ["Zr", 0.2935, 0.2993, 0.9355]]}, "definitions": "The barrier for holes is the channel's valence edge less the insulator's, and that for electrons is the insulator's conduction edge less the channel's. By our own rule, the glass's valence edge passes over one filled level for every 20 anions, which in oxides usually puts it 0.2 to 0.7 eV under the highest, and with nitrogen can put it further. Its conduction edge passes over up to as many empty levels that are spread over fewer than ten atoms.", "run_times": ["r²SCAN and HSE06 on the channel's crystal (4 atoms): 11 s on 16 vCPUs (Intel Xeon).", "melt, quench and vibrations of the glass with PET-MAD, 6 runs (117 atoms): 2,547 to 2,969 s each on 4 vCPUs (AMD EPYC).", "r²SCAN relaxation of the glass in the DFT code, 6 runs (117 atoms): 190 to 483 s each on 16 vCPUs (AMD EPYC, Intel Xeon).", "levels of the glass in the DFT code, once with HSE06 and twice with dielectric-dependent PBE0, 6 runs (117 atoms): 322 to 690 s each on 16 vCPUs (AMD EPYC, Intel Xeon).", "melt and quench of the insulator on the channel with PET-MAD, 10 runs (294 atoms): 1,564 to 2,361 s each on 16 vCPUs (AMD EPYC).", "r²SCAN relaxation of the stack in the DFT code, 10 runs (384 atoms): 300 to 1,093 s each on 16 vCPUs (AMD EPYC, Intel Xeon)."]}